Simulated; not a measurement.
{"formula": "RhP2", "space_group": "P2_1/c", "property": "electric field gradients and quadrupole couplings", "method": {"name": "r²SCAN", "program": "dft", "known_error": "In our tests on 74 crystals, 83 quadrupole couplings of various elements lay typically 10% from the measured ones, and within 25% four times in five, though small ones can be far off."}, "notes": ["The gradients are for atoms at rest. Vzz is the tensor's principal value of largest size. A site's number counts its element's sites in the structure's order."], "caution": "Some of these results are doubtful; see the notes after them.", "structure": {"cell": {"a": 5.766, "b": 5.81, "c": 5.858, "beta": 112.47}, "sites": [["Rh", "4e", 0.2278, 0.0016, 0.2105], ["P", "4e", 0.1656, 0.1226, 0.8131], ["P", "4e", 0.3398, 0.6199, 0.1335]], "relaxed_in": "r²SCAN", "starting_structure": "a calculated one from the Materials Project"}, "values": {"sites": {"Rh": {"Vzz_1e21_V_per_m2": 7.8, "asymmetry": 0.91}, "P1": {"Vzz_1e21_V_per_m2": -6.4, "asymmetry": 0.72, "Vzz_axis": "at 87° to its shortest bond (to P)"}, "P2": {"Vzz_1e21_V_per_m2": 3.4, "asymmetry": 1.0}}}, "ground_state": {"method": "r²SCAN", "program": "dft", "energy_above_hull_meV_per_atom": 0, "magnetic_order": "none"}, "notes_on_the_results": {"notes": ["By Löwdin's projections, P1's p orbital along the axis of Vzz holds 1.27 electrons, and the two across it 1.06 each on average; P2's p orbital along the axis of Vzz holds 1.02 electrons, and the two across it 1.22 each on average. These counts move charge from anions to cations, so they compare only between sites with like neighbours, and to about 0.03 electron. They can explain a change of tens of percent in a gradient, but no smaller one.", "Where the asymmetry is near 1, Vzz's sign and axis say little.", "The remaining notes are on the crystal's structure and ground state.", "In r²SCAN, a gap as narrow as this crystal's is often half the real one, or less."]}, "run_times": {"this_property": ["r²SCAN single point with electric field gradients (12 atoms, 252 k-points): 8 s on 4 vCPUs (AMD EPYC).", "r²SCAN single point (12 atoms, 252 k-points): 11 s on 4 vCPUs (AMD EPYC).", "Together these used 76 vCPU-seconds."]}}